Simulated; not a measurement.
{"formula": "La5Pt2", "space_group": "C2/c", "property": "surface energy and work function", "of": {"face": "(1 1 0)", "termination": "La, with LaPt at 1.19 Å beneath it as cut"}, "method": {"name": "r²SCAN on a slab", "program": "dft", "known_error": "In our r²SCAN tests on four faces of Fe and Ni, work functions were 0.25 to 1.0 eV too low, and Fe's mean surface energy matched measurement; other magnets' are untested."}, "notes": ["The slab was started in the crystal's magnetic order, and no other was tried at the face.", "The surface stress is rough: in our test on one face of a metal, it went from 0.8 to 1.9 N/m with the mesh and the thickness.", "The cut parts a slightly buckled plane of atoms, and a face that ends in the whole plane can have very different values.", "The cut breaks 18.7 La–La (3.71 to 4.00 Å) and 8.7 La–Pt (3.03 to 3.46 Å) bonds per nm², for the two new faces together.", "The slab is bare and stoichiometric. A learned potential (PET-OMat) chose its cut and starting positions, from which r²SCAN relaxed it, with its middle held. A reconstruction may have been missed, and no other thickness was tried.", "The values leave out spin–orbit coupling."], "caution": "The crystal's structure or ground state is in some doubt; see the notes after the results.", "values": {"surface_energy_J_per_m2": 0.91, "work_function_eV": 2.67, "tensile_surface_stress_averaged_over_directions_N_per_m": 0.9, "outer_atoms_move_out_from_slab_middle_A": {"La": -0.38}}, "structure": {"cell": {"a": 17.659, "b": 6.857, "c": 7.366, "beta": 96.7}, "sites": [["La", "4e", 0, 0.0719, 0.25], ["La", "8f", 0.0934, 0.3966, 0.9239], ["La", "8f", 0.2172, 0.0665, 0.3234], ["Pt", "8f", 0.1099, 0.1952, 0.5807]], "relaxed_in": "r²SCAN", "starting_structure": "a calculated one from the Open Quantum Materials Database", "slab": {"atoms": 28, "thickness_A": 12.8, "surface_cell": {"a": 7.37, "b": 9.47, "gamma": 96.2}}}, "ground_state": {"method": "r²SCAN", "program": "dft", "energy_above_hull_meV_per_atom": 16, "magnetic_order": "ferromagnetic", "kind_of_order_is_decided_in_this_method": false}, "notes_on_the_results": {"notes": ["The remaining notes are on the crystal's structure and ground state.", "The magnetic order is undecided, since a rougher run with opposed spins, which are slight within the atomic spheres, ended near or below parallel spins and wasn't followed up. DFT often gives a metal weak moments that the real one lacks, so this one's may not be real."]}, "run_times": {"this_property": ["The learned potential PET-OMat, first guess at the structure, which DFT may not use (14 atoms): 8 s on 4 vCPUs (Intel Xeon).", "The learned potential PET-OMat, screening and relaxations of candidate slabs, 3 runs (at most 96 atoms): from 68 s (1 face) to 4.7 min (15 faces) on 16 vCPUs (AMD EPYC), summing to 7.0 min.", "r²SCAN relaxation in a fixed cell, 3 runs (28 atoms, spin-polarised, cell with vacuum): from 2.9 min (30 k-points, 4 steps) to 8.5 min (24 k-points, 7 steps) on 16 vCPUs (AMD EPYC), summing to 16 min.", "r²SCAN single point, 6 runs (spin-polarised): from 4.7 min (28 atoms, 48 k-points, cell with vacuum) to 9.4 min (14 atoms, 528 k-points) on 16 vCPUs (AMD EPYC), summing to 36 min.", "Together these used 16 vCPU-hours.", "These runs were for 3 cuts of its faces together."]}}